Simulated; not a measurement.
{"formula": "Na2BaPbO4", "space_group": "I-42m", "property": "piezoelectric response", "method": {"name": "r²SCAN, from the Berry phases and stresses of strained cells, the Born charges and the vibrations at Γ, at 0 K", "program": "dft", "known_error": "In our tests of r²SCAN on three crystals like wurtzite, d₃₃ was 2 to 20% from the measured one, and a soft crystal's coefficients, or those whose electrons' and atoms' parts largely cancel, can be much further off."}, "notes": ["The coefficients are the independent ones of one domain, in Voigt's notation, with x along a and y in the plane of a and b. e is for a held strain, and d for a free crystal.", "The values leave out spin–orbit coupling.", "The remaining notes are on the crystal's structure and ground state.", "The gap in r²SCAN is typically 20 to 30% too narrow, by our tests."], "caution": "Some of these results are doubtful; see the notes after them.", "values": {"largest_longitudinal_e_C_per_m2": 1.24, "largest_longitudinal_d_pC_per_N": null, "largest_shear_d_pC_per_N": null, "size_of_hydrostatic_d_pC_per_N": 0.0, "largest_longitudinal_g_mV_m_per_N": null, "largest_thickness_coupling_k2_percent": 14.6, "largest_shear_thickness_coupling_k2_percent": 70.3, "largest_clamped_film_e31f_C_per_m2": 3.25, "largest_harvesting_figure_GPa": 57.6, "e_C_per_m2": {"e14": -0.6, "e36": -2.03}, "d_pC_per_N": null, "elastic_constants_GPa": {"C11": 137, "C12": 44.0, "C13": 41.5, "C33": 59.5, "C44": 19.4, "C66": 0.5}}, "structure": {"cell": {"a": 5.997, "c": 7.369}, "sites": [["Na", "4d", 0, 0.5, 0.25], ["Ba", "2a", 0, 0, 0], ["Pb", "2b", 0, 0, 0.5], ["O", "8i", 0.2065, 0.2065, 0.3473]], "relaxed_in": "r²SCAN", "starting_structure": "a calculated one from the Alexandria database"}, "ground_state": {"method": "r²SCAN", "program": "dft", "energy_above_hull_meV_per_atom": 48, "magnetic_order": "none"}, "notes_on_the_results": {"notes": ["Strain coefficients, for a free crystal, as calculated but too unsure to count: d₁₄ = −31.0 and d₃₆ = −3854 pC/N.", "The longitudinal e is largest in size along (x, y, z) = (0.58, 0.58, 0.58), at −1.24 C/m². Of that, +0.29 comes from the electrons with the atoms held, and −1.53 from the atoms' shifts.", "A plate's most nearly longitudinal thickness vibration has a coupling k² of up to 14.6%, with the plate's normal along (x, y, z) = (0.55, 0.55, 0.63). Along it, the static permittivity with the cell held is 13.7, and the stiffness against stretching is 81 GPa. A shear thickness vibration's k² is up to 70.3%, with the normal along (x, y, z) = (0.94, 0.00, 0.35).", "In a film that its substrate holds in the plane, the transverse coefficient e₃₁,f, which is the charge on its faces for a stretch in the plane, is up to 3.25 C/m² in size, with the film's normal along (x, y, z) = (0.19, 0.81, 0.56). The harvesting figure e₃₁,f²/ε is up to 57.6 GPa, with the normal along (x, y, z) = (0.47, 0.47, 0.75), where the film's relative permittivity is 19.3.", "The strain coefficients d are too unsure to count one by one, since together they would change by more than a quarter with C₁₁, C₂₂, … C₆₆ each 1 GPa stiffer and the vibrations stiffer by their likely error. Most of that change comes from the elastic constants. So stiffened, the largest longitudinal d would be 144 pC/N, a plate's largest voltage coefficient g would be 424 mV m/N and the largest shear coefficient would be 692 pC/N. The crystal isn't polar, so an equal pressure on all sides gives no polarisation.", "Those oversensitive figures came out as follows: the largest longitudinal d 753.7 pC/N, a plate's largest g 975.0 mV m/N and the largest shear coefficient 3854.3 pC/N.", "The stiffness against its softest strain is too small, or too uncertain, to tell whether the structure is mechanically stable."]}, "run_times": {"this_property": ["r²SCAN DFPT Γ-point phonons, permittivity and Born charges with their ground state (8 atoms, 5×5×5 k-mesh, 6×6×6 k-mesh for the field's response in a reduced basis): 3.0 min on 16 vCPUs (Intel Xeon).", "r²SCAN single point with Berry-phase polarisation, 5 runs (8 atoms, 5×5×5 k-mesh): 14 to 28 s each on 4 vCPUs (Intel Xeon), summing to 1.7 min.", "Together these used 54 vCPU-minutes."]}}